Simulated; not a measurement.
{"film": "amorphous In–Ti oxide (In:Ti = 5:1)", "defect": "one H in an oxygen vacancy", "series": "Single H atoms in oxygen vacancies in amorphous In–Ti oxide (In:Ti = 5:1), from site to site", "method": "Plane-wave PAW DFT in our DFT code, at the one k-point (¼, ¼, ¼) and at the film's own fixed lattice. r²SCAN found the structures, with the middle of a smooth cutoff at 330 eV in the searches and then at 540 eV. HSE06, DD-PBE0 and HISS are single points at those structures, at 510 eV. DD-PBE0 has 1/ε∞ = 0.24 of exact exchange, by the film's calculated ε∞, and HISS is a double range-separated hybrid. An even number of electrons was relaxed without spin, and then tested for a lower magnetic state in r²SCAN, but in the hybrids' single points only at saddles with a narrow gap, and where Ti has about a fifth or more of r²SCAN's highest filled level. \"HSE06, relaxed\" is no single point, but has each structure converged again in HSE06. At each charge DFT relaxed starting structures about the site, and for a full shell that stayed there a learned potential proposed more. The lowest form at the site was taken, which needn't be the lowest in the cell. Where hops were searched, it then settled, step by step, into any lower minimum that it reaches with its electrons kept, either over less than 0.2 eV or, if that minimum is no hop away, by a way no higher than its lowest hop. Values are for the settled form unless they say otherwise. No search was made for single electrons on one or two Ti ions, which r²SCAN may not hold. Only forms with the H on metal were searched, and a hydroxyl beside trapped electrons may lie lower, as one did by 1.1 eV in r²SCAN in a cell of amorphous SnO₂. Further electrons count as the defect's if a metal within 4.2 Å of the H has a good share of them, so their trap may be a new bond beside it. Some starts at −1 moved metals, an O or the H by 1 to 3 Å to make room for one, and how fast such a form arises is unknown. The learned potential followed up only the first round of those starts, and only where that gave a new or lower form. A formation energy has the Fermi level at the conduction edge, counts O from ½O₂ and H from ½H₂ at rest, and has Kumagai and Oba's correction for a charge's images. A level (q/q′) is the Fermi level at which those charges tie. Levels are counted from the same method's conduction edge in the perfect cell, with its atoms at rest, so a negative one is in the gap and a positive one in the band. That edge is at Γ, from a 2×2×2 mesh. Electrons that spread over more than a quarter of the atoms are the band's, and give no value. Atoms' shares and charges, lengths and harmonic wavenumbers are r²SCAN's. A free energy adds the ideal gas and three modes for each atom that comes or goes, and no other change in the film's vibrations or edges. To see whether the glass itself had relaxed, each full shell's form was undone, with any missing O put back in the best of up to 25 holes. A form one hop away wasn't, and may include such a gain. It's the end of one of the lowest few hops, and others may end lower. A metal counts as bonded to O and to H within 2.65 and 2.45 Å for In and 2.55 and 2.3 Å for Ti. A bond to O is broken or made if it passes that by 0.15 Å on both sides. Coordinates are in Å from the O, the vacant site, the H or the middle of two H.", "film's_making": "The film is modelled by 6 cubic and periodic cells of 155 atoms, with no surface and no hydrogen of their own. They're fully oxidised (In at +3, Ti at +4), so no cation dopes them, and they have no carriers. A learned potential cooled each from a melt, at 30 K/ps from 1,900 to 700 K, at no pressure. Its cations began mixed at random, and cells so small can't show whether they would separate. 1 more of this film's cells was dropped for beginning to crystallise. r²SCAN relaxed the cells to zero pressure, though a cube keeps a shear stress, mostly of 1 to 2 GPa, and aged them: it put a vacancy (neutral, and +2) or a proton at each O, or a hydride beside each metal atom, relaxed, undid that and relaxed again, and kept forms that were over 0.04 eV lower with no O–O or metal–metal bond. A wider search can still find lower ones. A sputtered or ALD film isn't made so, and its structure may differ.", "known_errors": "A random sample of defects was repeated, across some tens of amorphous oxides of In or Sn with various other cations. At the same structures, 34 r²SCAN levels differed in VASP by 0.03 eV, and 70 formation energies by 0.05 (root mean squares; 2 and 4% of the gap). From each method's conduction edge, 136 levels lay on average 0.53 eV higher in r²SCAN than in the RPA with G₀W₀'s edge, and 0.38 higher in HSE06 (20 and 14% of G₀W₀'s gap). DD-PBE0's and HISS's differed from the RPA's by 2 and 4% of it (root mean squares), though their gaps are 19 and 23% wider. None of those was a one-electron level, or that of a hydroxyl's own search. The following tests are of the same methods in amorphous In–Ga–Zn oxides, and not in this film. At 34 sites r²SCAN's search was repeated with twice the effort and another seed. Of their 60 forms, 49 kept their energy within 0.05 eV. Seven came out lower, by up to 0.4 eV (about 30% of r²SCAN's gap), and four higher, by up to 0.75. Forms in five compositions were relaxed again in cells eight times as large, in r²SCAN at the lower cutoff and with no new search. Some bare vacancies then gave their electrons to the band, and fell by 0.4 to 1.5 eV (30% of r²SCAN's gap or more), so the small cell can hold forms that a film wouldn't. They were all three neutral ones whose filled level lay within 0.3 eV of the conduction edge, three of 13 from there to 0.7, and seven of nine at +1 within 0.6, but none of 13 deeper forms. With electrons kept at the defect, 39 levels moved by 0.05 eV (root mean square; 4% of that gap), and 81 formation energies by 0.06, but 20 others, in which more than five atoms move over 0.5 Å, by 0.18 (15%). Those tests were made before starts that rearrange the film were added at −1. With about twice the starts, that form's energy then stayed within 0.05 eV at 11 of 16 sites, fell at two, by up to 0.7 eV (about half of r²SCAN's gap), and rose at three, by up to 0.5. In cells eight times as large, 20 forms with two electrons trapped beside one H were relaxed again too. Five of the nine whose filled level lay over r²SCAN's conduction edge or within 0.3 eV of it gave them to the band, but none of 11 deeper ones. With their electrons kept, their levels moved by 0.05 eV (root mean square; 3% of r²SCAN's gap).", "lab_check": "Nothing that this method gives for defects in this film has been checked against measurements. Against six measured amorphous oxides with Sn or Mg, HSE06's gaps were on average 31% too narrow, and HISS's and DD-PBE0's 12 and 15% off (root mean squares). What follows is of the same method in oxides of In, Ga and Zn alone. We found no measured thermodynamic level or formation energy of this defect in an amorphous film, so those and their trends with composition are unchecked. In crystalline ZnO, r²SCAN makes H on an O site a shallow donor, as is observed. Five of hydrogen's harmonic wavenumbers in crystalline ZnO and In₂O₃ were 5.3% from measured ones in r²SCAN (root mean square, with the stretches' anharmonicity taken out), which just misses our bar of 5%. This defect's two were 8% low and 5% high. HSE06's gap of amorphous InGaZnO₄ is 21% under measured ones, and DD-PBE0's and HISS's are 8 to 9% over.", "cell": {"atoms": "In50 Ti10 O95", "side_Å": 12.61, "film's_density_g/cm³": 6.37}, "site": "cell 5, site 91 (In2Ti), an O that was chosen at random, apart from its cell's others", "that_O_in_the_perfect_film": {"its_metals_(and_how_many_O_each_has)": "Ti at 1.77 Å (4 O), In at 2.17 Å (6 O), In at 2.18 Å (6 O)", "Bader_charge_e": -1.2, "electron's_potential_energy_over_the_mean_at_O_eV": -0.01, "atoms_within_3.5_Å_xyz": "O 0.00 0.00 0.00; Ti -0.71 -0.42 1.57; In 1.25 1.72 -0.47; In 0.36 -1.42 -1.63; O -2.40 1.14 0.06; O 2.33 0.82 1.11; O 1.79 0.33 -2.12; O 0.31 -1.88 2.07; O -0.93 -2.70 -0.44; O -1.06 -0.43 -2.74; O -0.30 0.76 2.92; O 0.26 2.91 1.01; O 2.28 -1.96 -0.80; O -2.54 -0.79 1.80; O 0.08 2.65 -2.04; In 2.63 -1.71 1.32; In -2.59 0.73 -2.12"}, "cell's_gap_eV": {"r²SCAN": 1.74, "HSE06": 2.69, "DD-PBE0": 3.3, "HISS": 3.6, "HSE06, relaxed": 2.76}, "calculated_static_permittivity_in_the_correction": 18.1, "charges": [{"charge": "+1", "starting_structures": "28", "hydrogen_is": "H on metal", "hydrogen": [{"nearest_O_Å": 2.464, "its_metals": "Ti at 1.84 Å (5 O), In at 2.12 Å (5 O), In at 2.18 Å (5 O)", "Bader_charge_e": -0.52}], "from_the_chosen_site_Å": 0.25, "film's_change": {"furthest_move": "O by 0.90 Å", "move_over_0.5_Å": "1 O", "bonds_broken": "1 In–O", "bonds_made": "1 In–O and 2 Ti–O"}, "atoms_within_3.5_Å_xyz": "H 0.00 0.00 0.00; Ti -0.85 0.14 1.63; In 0.25 -1.41 -1.57; In 1.17 1.81 -0.34; O 0.13 -1.48 1.96; O -2.26 1.04 0.22; O -0.17 2.22 1.28; O 1.66 0.46 -1.95; O 2.18 0.90 1.26; O -1.12 -0.26 -2.58; O -1.13 -2.60 -0.42; O 2.16 -1.82 -0.68; In 2.46 -1.54 1.45; O -2.58 -0.50 2.09; O 0.00 2.84 -1.83; O -0.33 0.75 3.32; In -2.67 0.85 -1.97", "H's_wavenumbers_cm⁻¹": [1396, 990, 807], "of_which_the_images'_correction_in_r²SCAN_eV": 0.07, "to_add_for_a_free_energy_eV": {"for its H, against 0.05 bar of H₂": {"250 °C": 0.44}, "note": "Those two gases can't be in equilibrium together. In H₂, water sets a far lower potential for O, which wasn't calculated."}}, {"charge": "0", "starting_structures": "7, of which 6 gave electrons to the conduction band", "hydrogen_is": "H on metal", "hydrogen": [{"nearest_O_Å": 2.443, "its_metals": "Ti at 1.80 Å (5 O), In at 2.39 Å (5 O)", "Bader_charge_e": -0.51}], "trapped_electrons": {"of_the_highest_filled_level": "In with 5 O has 16% (and gains 0.27 e), In with 6 O has 15% (and gains 0.25 e)", "closest_of_those_metals": "In–In at 3.45 Å, against 3.63 in the perfect film"}, "from_the_chosen_site_Å": 0.17, "film's_change": {"furthest_move": "O by 2.81 Å", "move_over_0.5_Å": "8 O and 4 In", "bonds_broken": "13 In–O", "bonds_made": "13 In–O and 1 Ti–O"}, "trapped_electrons'_Kohn–Sham_level_eV": {"r²SCAN": -0.13, "HSE06": -0.49, "DD-PBE0": -1.08, "HISS": -0.9, "HSE06, relaxed": -0.56}, "formation_energy_eV": {"r²SCAN": 5.91, "HSE06": 5.81, "DD-PBE0": 5.82, "HISS": 6.28, "HSE06, relaxed": 5.81}}, {"charge": "−1", "starting_structures": "89, of which 52 gave electrons to the conduction band, 6 trapped their charge elsewhere in the film and 2 went to another place or bonding", "hydrogen_is": "H on metal", "hydrogen": [{"nearest_O_Å": 2.362, "its_metals": "Ti at 1.86 Å (5 O), In at 1.98 Å (5 O), In at 2.38 Å (5 O)", "Bader_charge_e": -0.52}], "trapped_electrons": {"of_the_highest_filled_level": "In with 3 O has 29% (and gains 0.84 e), In with 5 O has 9% (and gains 0.31 e)", "closest_of_those_metals": "In–In at 3.05 Å, against 3.68 in the perfect film"}, "film's_change": {"furthest_move": "O by 2.28 Å", "move_over_0.5_Å": "7 O and 1 In", "bonds_broken": "4 In–O", "bonds_made": "4 In–O and 2 Ti–O"}, "atoms_within_3.5_Å_xyz": "H 0.00 0.00 0.00; Ti -1.03 -0.66 1.39; In 1.11 1.55 -0.53; O -2.23 0.72 0.27; In 0.03 -1.46 -1.88; O -1.01 -2.24 -0.15; O 2.19 0.63 1.05; O 1.60 0.20 -2.18; O -0.48 0.58 2.67; O 0.28 -1.95 1.98; O 0.16 2.78 0.91; O 2.05 -2.04 -0.89; In 2.43 -1.78 1.22; O -0.05 2.48 -2.11; In -2.36 0.36 -2.41; In 1.38 1.91 2.58", "H's_wavenumbers_cm⁻¹": [1454, 899, 785], "trapped_electrons'_Kohn–Sham_level_eV": {"r²SCAN": -0.7, "HSE06": -1.22, "DD-PBE0": -1.82, "HISS": -1.72, "HSE06, relaxed": -1.37}, "formation_energy_eV": {"r²SCAN": 5.47, "HSE06": 5.38, "DD-PBE0": 5.07, "HISS": 5.77, "HSE06, relaxed": 5.35}, "of_which_the_images'_correction_in_r²SCAN_eV": 0.05, "to_add_for_a_free_energy_eV": {"note": "Those two gases can't be in equilibrium together. In H₂, water sets a far lower potential for O, which wasn't calculated."}}], "level_(+1/−1)_from_the_conduction_edge_eV": {"r²SCAN": 1.07, "HSE06": 1.0, "DD-PBE0": 0.7, "HISS": 0.86, "HSE06, relaxed": 0.96}, "stable_charge_at_the_conduction_edge,_before_any_hop": {"r²SCAN": "+1", "HSE06": "+1", "DD-PBE0": "+1", "HISS": "+1", "HSE06, relaxed": "+1"}, "those_methods_agree_on_it": true, "formation_energy_of_this_site's_vacancy_with_no_H,_before_any_settling_elsewhere,_by_charge_eV": {"+2": {"r²SCAN": 2.99, "HSE06": 3.15, "DD-PBE0": 3.72, "HISS": 4.25, "HSE06, relaxed": 3.24}, "0": {"r²SCAN": 4.43, "HSE06": 4.24, "DD-PBE0": 4.24, "HISS": 4.67, "HSE06, relaxed": 4.23}}, "energy_of_filling_it_from_H₂,_for_each_H,_with_electrons_at_the_conduction_edge_eV": {"from charge 0 to +1": {"HSE06, relaxed": -0.8}, "from charge +2 to +1": {"DD-PBE0": -0.06, "HISS": -0.2, "HSE06, relaxed": 0.2}}, "notes": ["At charge 0, in r²SCAN, HSE06 and relaxed HSE06, the highest filled level lies over the conduction edge or within 0.6 eV of it, so in a larger cell the band may take its electrons.", "At charge −1, a start whose charge was trapped further off, and so doesn't count as this defect's, lay 0.8 eV lower in the search."], "note_on_the_runs": "A run of rough relaxations has up to four, with the time of all and the steps of the longest.", "run_times": ["rough r²SCAN relaxations of a search, in our DFT code, 69 runs (155 atoms): 64 to 1,648 s each on 4 vCPUs (AMD EPYC, AMD EPYC 9755, Intel Xeon).", "relaxations with a learned potential, and not DFT, 2 runs (155 atoms): 5 to 10 s each on one shared H100.", "r²SCAN relaxation and single point, in our DFT code, 5 runs (155 atoms): 290 to 592 s each on 8 vCPUs (AMD EPYC, AMD EPYC 9755, Intel Xeon).", "single points in HSE06, DD-PBE0, HISS, with the search for lower states, in our DFT code, 4 runs (155 atoms): 40 to 151 s each on one H100.", "HSE06 relaxation and single point, in our DFT code, 4 runs (155 atoms): 28 to 58 s each on one H100.", "r²SCAN force constants by finite differences, in our DFT code, 3 runs (155 atoms): 235 to 478 s each on 8 vCPUs (AMD EPYC, Intel Xeon).", "the molecule O₂ in each method, in our DFT code (2 atoms): 331 s on 8 vCPUs (AMD EPYC 9755).", "the molecule H₂ in each method, in our DFT code (2 atoms): 312 s on 8 vCPUs (Intel Xeon).", "single points in HSE06, DD-PBE0, HISS, with the search for lower states, in our DFT code (155 atoms): 1,399 s on 16 vCPUs (Intel Xeon).", "HSE06 relaxation and single point, in our DFT code (155 atoms): 822 s on 16 vCPUs (Intel Xeon).", "single points in r²SCAN, HSE06, DD-PBE0, HISS, with the search for lower states, in our DFT code (155 atoms): 158 s on one H100.", "single points in HSE06, with the search for lower states, in our DFT code (155 atoms): 47 s on one H100."]}